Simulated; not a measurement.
{"property": "core-level binding energies and their shifts (XPS)", "surface": "fluorinated monoclinic ZrO₂(001), with 7.5 bridging F per nm²", "species": "The face's own top atoms, with nothing added.", "structure_from": "r²SCAN+rVV10 in our DFT code relaxed it.", "series": ["Core levels of monoclinic ZrO₂(001), changing how the surface is ended"], "slab": "The slab was cut from the bulk crystal, with 4 trilayers, of which the lowest is held. Water was split on it, at places that were sought with the learned potential PET-MAD and ranked in r²SCAN+rVV10, and each OH was then replaced by F. Its back has the same ending, which is held too. Here its cell has 16 F, 56 O and 32 Zr in all, on 1.07 nm².", "definition": "A binding energy is the energy that takes one electron out of that atom's core shell, with the other electrons relaxed and the nuclei held, as in the main line of an X-ray photoelectron spectrum (XPS). It counts from the clean face's vacuum level, with the substrate's own lines held where they are on the clean face, as spectra are aligned in practice. A measured spectrum counts from the sample's Fermi level, and so lies several eV lower, so it's the distances between the lines here, the substrate's included, that compare with one. A shift is this line less the other, so that a positive one is a higher binding energy. Its initial-state part is the change in the depth of the shell's Kohn–Sham level without a hole, and its final-state part is the rest, which is negative where the hole is better screened. Satellites, multiplets and vibrations are left out.", "method": "Plane-wave PAW DFT in VASP 6.6.1, in r²SCAN, HSE06 and PBEsol, all on that one structure, with a cutoff of 450 eV, real-space projectors, Gaussian smearing of 0.05 eV, the Γ point, and the Coulomb kernel cut off across the vacuum. The PAW files are F, O and Zr_sv. Each energy is the difference of two self-consistent total energies, with and without the hole (ΔSCF). The hole is spherical and has no spin, and the rest of the core is frozen. The runs have no spin. The electron leaves the slab. Our own classical correction turns the thin slab, with a hole in every cell, into a thick solid with one hole. It treats the hole as a charge in a layered dielectric (after Komsa and Pasquarello, Phys. Rev. Lett. 110, 095505, 2013), whose permittivity is the slab's own answer to a field in r²SCAN. With a hole the bands' fillings are held, with few or no empty bands, so VASP's warnings of too few bands and of their order are expected. The energy is minimised until a step gains under 3 meV, or for at most 16 steps (twice, if those still gain over 30), in PBEsol from the ground state's orbitals, and then in each other functional from the last one's. That aims at the state which grows out of the ground state, though where the hole pulls an empty level down, electrons can drift into it. Charges are Bader's, from critic2, and count the hole's own. They're only a rough guide to a shift, since a hole makes its atom's basin swell, and the border between two atoms of one element moves easily. A bond here is a distance within about 0.4 Å of the sum of two covalent radii.", "scale": "The calculation gives only differences, so each functional is made to match one measured line of each element, which no shift depends on: F 1s at 694.31 eV in HF gas (as given by Beach, 1985); Zr 3d5/2 at 178.8 eV from the Fermi level in zirconium (as given by the X-Ray Data Booklet), with HSE06 made to match r²SCAN on ZrCl4 gas instead; O 1s at 539.9 eV in H2O gas (as given by Ozaki et al., 2016). ", "known_errors": "Our lab check was on OH, water and small molecules on oxides, half of them on TiO₂. r²SCAN missed 14 measured shifts between two lines of one element in one sample by 0.30 eV on average, or 11% of their mean size (HSE06 by 0.31 eV and PBEsol by 0.29 eV), and by 1.1 at most, and had the right sign in 14 of the 14 of 0.2 eV or more. It missed 4 distances between lines of unlike elements by 0.34 eV on average, or 0.16% (HSE06 by 0.26 eV and PBEsol by 0.53 eV), and by 0.5 at most. That met our own marks. It had no case like this one, with such a species on this sort of substrate, so these values' errors may be larger. A transition metal's own line in a compound is less sure: r²SCAN missed 6 measured shifts of Ti, Cr, Fe and Co between gases by 0.45 eV on average, or 18% (HSE06 by 0.30 eV). The scale of Zr is set in a metallic crystal, and carries over to other materials less well. On such scales r²SCAN's binding energies of gases were off from measurements by -0.1 to +0.1 eV for Sn, -1.2 to -0.3 eV for Ti, -1.1 to -0.3 eV for Cr, +0.3 to +0.4 eV for Fe and +0.2 to +0.9 eV for Co (at most 0.3%), and no other element was tested. A distance between such a line and another element's has that error too, and shifts between like compounds should be surer. On the molecules by which we chose the PAW files, r²SCAN's shifts differed on average from those of all-electron PySCF, whose whole core relaxes, by 0.03 eV for F (3%; 8 molecules; 0.01 eV in the final-state part alone), 0.05 eV for Zr (2%; 4 molecules; 0.05 eV in the final-state part alone) and 0.03 eV for O (2%; 8 molecules; 0.05 eV in the final-state part alone). In tests on a few insulators and semiconductors, a line moved by 0.03 eV on average and 0.16 at most with the holes twice as far apart, at the same coverage (21 holes, in PBEsol); by 0.03 eV on average and 0.10 at most with a thicker slab (9 holes, in PBEsol); by 0.01 eV on average and 0.08 at most with a finer k-mesh (15 holes, in PBEsol); by 0.03 eV on average and 0.13 at most with a cutoff of 600 eV and exact projectors (9 holes, in r²SCAN). Between our thin slabs of one compound, the distance of the substrate's own lines from each other varies by up to about 0.4 eV (0.7 in SrTiO₃). A line also depends on its structure: bonds 0.02 Å shorter moved one molecule's Hf 4f by 0.22 eV.", "substrate": {"about": "Its own lines are of a hole on one atom near the clean slab's middle, which is only 5 Å under its outermost atoms, moved by their initial-state shifts to the mean of that element's atoms there.", "binding_energy_eV": {"Zr 3d5/2": {"r²SCAN": 187.76, "HSE06": 187.83, "PBEsol": 187.36}, "O 1s": {"r²SCAN": 536.13, "HSE06": 536.17, "PBEsol": 536.22}}, "standard_deviation_of_those_atoms'_levels_in_r²SCAN_eV": {"Zr": 0.04, "O": 0.14}, "electronic_permittivity_in_the_slab's_middle_in_r²SCAN": 4.6}, "lines": [{"line": "F 1s", "atom": "F1", "which_is": "F bonded to 2 Zr", "atoms_like_it_with_itself": 4, "bond_lengths_ang": {"Zr": [2.11, 2.14]}, "height_over_the_clean_face's_outermost_heavy_atom_ang": 0.0, "binding_energy_eV": {"r²SCAN": 690.59, "HSE06": 690.6, "PBEsol": 690.57}, "in_r²SCAN": {"bader_charge_without_and_with_the_hole_e": [-0.75, -0.01], "correction_for_the_hole's_images_already_included_eV": 2.89}}, {"line": "Zr 3d5/2", "atom": "Zr2", "which_is": "Zr bonded to 4 O and 2 F", "atoms_like_it_with_itself": 4, "bond_lengths_ang": {"O": [1.93, 2.05, 2.11, 2.18], "F": [2.11, 2.14]}, "height_over_the_clean_face's_outermost_heavy_atom_ang": -1.1, "binding_energy_eV": {"r²SCAN": 187.94, "HSE06": 188.02, "PBEsol": 187.56}, "shifts": [{"from": "the substrate's own line", "eV": {"r²SCAN": 0.18, "HSE06": 0.19, "PBEsol": 0.2}, "initial-state_part_in_r²SCAN_eV": -0.17, "final-state_part_in_r²SCAN_eV": 0.35}], "in_r²SCAN": {"bader_charge_without_and_with_the_hole_e": [2.66, 2.74], "correction_for_the_hole's_images_already_included_eV": 2.73}}, {"line": "O 1s", "atom": "O3", "which_is": "O bonded to 2 Zr", "atoms_like_it_with_itself": 4, "bond_lengths_ang": {"Zr": [1.93, 1.97]}, "height_over_the_clean_face's_outermost_heavy_atom_ang": -0.2, "binding_energy_eV": {"r²SCAN": 535.6, "HSE06": 535.61, "PBEsol": 535.72}, "shifts": [{"from": "the substrate's own line", "eV": {"r²SCAN": -0.53, "HSE06": -0.57, "PBEsol": -0.5}, "initial-state_part_in_r²SCAN_eV": -0.71, "final-state_part_in_r²SCAN_eV": 0.18}], "in_r²SCAN": {"bader_charge_without_and_with_the_hole_e": [-1.17, -0.72], "correction_for_the_hole's_images_already_included_eV": 2.82}}, {"line": "Zr 3d5/2", "atom": "Zr4", "which_is": "Zr bonded to 5 O and 2 F", "atoms_like_it_with_itself": 4, "bond_lengths_ang": {"O": [1.97, 2.07, 2.2, 2.24, 2.31], "F": [2.14, 2.15]}, "height_over_the_clean_face's_outermost_heavy_atom_ang": -1.4, "binding_energy_eV": {"r²SCAN": 188.08, "HSE06": 188.16, "PBEsol": 187.69}, "shifts": [{"from": "the substrate's own line", "eV": {"r²SCAN": 0.33, "HSE06": 0.33, "PBEsol": 0.33}, "initial-state_part_in_r²SCAN_eV": 0.04, "final-state_part_in_r²SCAN_eV": 0.29}], "in_r²SCAN": {"bader_charge_without_and_with_the_hole_e": [2.69, 2.77], "correction_for_the_hole's_images_already_included_eV": 2.73}}, {"line": "O 1s", "atom": "O5", "which_is": "O bonded to 3 Zr", "atoms_like_it_with_itself": 4, "bond_lengths_ang": {"Zr": [2.05, 2.07, 2.23]}, "height_over_the_clean_face's_outermost_heavy_atom_ang": -1.8, "binding_energy_eV": {"r²SCAN": 536.08, "HSE06": 536.13, "PBEsol": 536.17}, "shifts": [{"from": "the substrate's own line", "eV": {"r²SCAN": -0.04, "HSE06": -0.04, "PBEsol": -0.05}, "initial-state_part_in_r²SCAN_eV": -0.24, "final-state_part_in_r²SCAN_eV": 0.2}], "in_r²SCAN": {"bader_charge_without_and_with_the_hole_e": [-1.32, -0.81], "correction_for_the_hole's_images_already_included_eV": 2.7}}, {"line": "O 1s", "atom": "O6", "which_is": "O bonded to 4 Zr", "atoms_like_it_with_itself": 8, "bond_lengths_ang": {"Zr": [2.11, 2.2, 2.23, 2.28]}, "height_over_the_clean_face's_outermost_heavy_atom_ang": -2.5, "binding_energy_eV": {"r²SCAN": 536.5, "HSE06": 536.59, "PBEsol": 536.59}, "shifts": [{"from": "the substrate's own line", "eV": {"r²SCAN": 0.37, "HSE06": 0.42, "PBEsol": 0.38}, "initial-state_part_in_r²SCAN_eV": 0.2, "final-state_part_in_r²SCAN_eV": 0.17}], "in_r²SCAN": {"bader_charge_without_and_with_the_hole_e": [-1.35, -0.84], "range_of_the_like_atoms'_initial-state_shifts_from_this_one_eV": [0.0, 0.16], "correction_for_the_hole's_images_already_included_eV": 2.66}}, {"line": "F 1s", "atom": "F7", "which_is": "F bonded to 2 Zr", "atoms_like_it_with_itself": 4, "bond_lengths_ang": {"Zr": [2.14, 2.15]}, "height_over_the_clean_face's_outermost_heavy_atom_ang": -0.6, "binding_energy_eV": {"r²SCAN": 691.13, "HSE06": 691.13, "PBEsol": 691.03}, "in_r²SCAN": {"bader_charge_without_and_with_the_hole_e": [-0.77, -0.01], "correction_for_the_hole's_images_already_included_eV": 2.83}}], "agreement_of_the_functionals": {"shifts_whose_sign_they_agree_on": 4, "shifts_whose_sign_they_disagree_on": 0, "other_shifts_within_0.1_eV_of_zero_in_one_or_more": 1, "their_mean_span": "0.03 eV, or 10% of the shifts' mean size"}, "structure": {"about": "In Å, with z along the outward normal. The atoms with lines are numbered, and the slab's nearest atoms follow.", "cell_ang": [[10.255, 0.0, 0.0], [0.0, 10.464, 0.0], [0.0, 0.0, 21.0]], "atoms": ["F1 0.00 0.00 0.00", "Zr2 1.00 1.46 -1.14", "O3 -0.23 2.64 -0.23", "Zr4 -1.07 -1.24 -1.38", "O5 -2.76 2.86 -1.75", "O6 -4.70 5.17 -2.48", "F7 -2.47 0.22 -0.63", "Zr -1.07 4.00 -1.38", "O -0.23 -2.59 -0.23", "O 2.37 2.86 -1.75", "Zr -4.13 1.46 -1.14", "O -2.76 -2.37 -1.75", "O 0.43 -0.06 -2.48", "Zr -4.13 6.70 -1.14", "F 2.66 0.22 -0.63", "O 0.00 2.50 -2.78", "Zr -6.20 4.00 -1.38", "Zr -5.81 6.18 -4.13", "Zr -3.55 3.62 -3.70", "O -1.93 -0.43 -3.29", "O 0.00 -2.74 -2.78", "O -7.06 4.80 -3.28", "F -5.13 5.23 0.00", "O -1.93 4.80 -3.28", "O -5.13 7.73 -2.78", "O -5.13 2.50 -2.78", "F 0.00 5.23 0.00", "O -4.25 5.08 -5.08", "F -5.13 0.00 0.00", "F -2.47 5.45 -0.63", "O -2.34 2.17 -4.49"]}, "run_times": ["the ground state of a slab in VASP, in PBEsol and then r²SCAN and then HSE06, with its answer to a field (104 atoms): 2,713 s on 16 vCPUs (Intel Xeon).", "a core hole of a slab in VASP, in PBEsol and then r²SCAN and then HSE06, 9 runs (104 atoms): 673 to 1,488 s each on 16 vCPUs (AMD EPYC, Intel Xeon)."]}